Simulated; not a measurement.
{"formula": "NaCrVCl6", "space_group": "P-31c", "property": "magnetocrystalline anisotropy and orbital moments", "method": {"name": "r²SCAN with spin–orbit coupling, in the projected form, by second variation", "program": "dft", "known_error": "On insulators with first-row d³ or high-spin d⁵ ions in our tests, it missed the measured anisotropy by up to 0.35 meV per magnetic atom. On eight of those in the DFT code, second variation missed by up to 0.13 meV, which was half of that crystal's measured value, and gave the wrong sign for one with a tiny anisotropy. r²SCAN has no unique form for spins that can tilt. On 60 random magnets with small cells, in the DFT code but with older PAW data and coarser k-meshes, the spin–orbit part in its multicollinear form, which we trust less, differed from the projected form's by a median of 21%, and had the other sign for 6. In the projected form, second variation came within 10% of self-consistent runs for 56 of the 58 of those that had both."}, "notes": ["These values belong to the calculated collinear order, which may well not be the real one, and another order would have others.", "The anisotropy is for 0 K, and includes the dipolar energy. We haven't tested the orbital moments against measurements.", "The remaining notes are on the crystal's structure and ground state.", "In our tests on five chlorides and bromides, the gap in r²SCAN with a U was up to 1.5 eV too narrow.", "r²SCAN+U can choose the wrong magnetic order, or give one to a crystal that really has none."], "caution": "Some of these results are doubtful; see the notes after them.", "values": {"anisotropy_constant_MJ_per_m3": -0.0082, "anisotropy_energy_meV_per_magnetic_atom": -0.0053, "easy_plane_at_right_angles_to": "c", "direction_is_clear_of_the_known_error": false, "spin_magnetisation_T": 0.34, "orbital_moments_μB": {"spins along c": {"Cr": -0.016, "V": -0.025}, "spins along [1 −1 0]": {"Cr": -0.017, "V": -0.025}}}, "structure": {"cell": {"a": 6.269, "c": 12.178}, "sites": [["Na", "2b", 0, 0, 0], ["Cr", "2c", "1/3", "2/3", 0.25], ["V", "2d", "2/3", "1/3", 0.25], ["Cl", "12i", 0.0137, 0.3664, 0.1385]], "relaxed_in": "r²SCAN+U (U = 1 eV on Cr and 1 eV on V)", "starting_structure": "a calculated one from the Alexandria database"}, "ground_state": {"method": "r²SCAN+U", "program": "dft", "energy_above_hull_meV_per_atom": 0, "magnetic_order": "ferromagnetic", "kind_of_order_is_decided_in_this_method": false}, "notes_on_the_results": {"notes": ["Spin–orbit coupling is added to the collinear state by second variation. In r²SCAN the spin moments within atomic spheres are Cr 2.82, V 2.42 μB. This calculation leaves out the U, so its moments and gap differ from the ground state's. The magnetic atoms are taken to be those of Cr and V. Without spin–orbit coupling, and on a rough k-mesh, the gap is about 0.8 eV.", "The spins come out lying in the plane at right angles to c. Along c they cost 0.0053 meV per magnetic atom more, so K = −0.0082 MJ/m³. K is less than semilocal functionals usually miss by in an insulator, so which direction is easier isn't settled.", "In meV per magnetic atom, the energy along [1 −1 0] less that along c is made of +0.0144 from spin–orbit coupling in second variation and −0.0197 from the dipolar fields between the atoms (without a sample's shape). Half the change in each element's spin–orbit energy is Na +0.0000, Cr −0.0023, V +0.0087, Cl +0.0079. That splits what two elements cause together equally between them, and would add up to the first part if second order were exact.", "Orbital moments are means over a site's atoms, projected on orthogonalised (Löwdin) atomic orbitals, in second variation, and positive where parallel to the atom's spin.", "The anisotropy field 2|K|/M would be 0.061 T, but no field, magnetic hardness or energy product is given as a value, since K's sign isn't settled.", "The dipolar part is summed over the spin density of the run without spin–orbit coupling. It leaves out each atom's field on itself, taking an atom to be all the points that lie nearest to it. With touching spheres as the atoms, it would be −0.0189 meV per magnetic atom, in place of −0.0197.", "In its projected form, r²SCAN sees the spin density only along the direction that is being tested, so a tilt of the spins away from that direction has no exchange field.", "The finest k-mesh has 384 points, with a smearing of 0.05 eV. The directions are compared by their free energies at that smearing. The PAW data and the cutoff, of 528 eV, are the defaults of the DFT code.", "The remaining notes are on the crystal's structure and ground state.", "The magnetic order is undecided, since the lowest states are too close to rank with confidence."]}, "run_times": {"this_property": ["r²SCAN single point, 2 runs (18 atoms, spin-polarised): 19 s (32 k-points) and 20 s (48 k-points) on 4 vCPUs (Intel Xeon).", "NumPy and SciPy, dipolar sum over the spin density: 22 s on 4 vCPUs (Intel Xeon).", "r²SCAN single point with force-theorem magnetic anisotropy, continued from the converged state (18 atoms, 48 k-points, 384-point k-mesh for the non-self-consistent bands, spin-polarised): 2.5 min on 4 vCPUs (Intel Xeon).", "Together these used 14 vCPU-minutes."]}}